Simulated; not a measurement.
{"series": "Loss of NH2 from Ga(NH2)ₙCl₃₋ₙ as a radical, in the gas", "what_changes": "the number of NH2 ligands, n", "about": "These values are gathered from the members' own records, and the series may have further members that aren't given here. A pair of members is compared in the methods that have both. The methods disagree on it if two put it in opposite orders, each by more than any stated margin, and it's otherwise too close to tell if one is within that margin. Signs are counted likewise. A percentage is null where the mean size is within the margin. Agreement between methods doesn't show that they're right.", "quantities": [{"quantity": "the reaction's enthalpy at 298 K, in kJ/mol", "methods_and_checks": ["Single points, in Gaussian bases, on PBE0-D3(BJ) structures, with shared vibrational and spin–orbit terms. CCSD(T) is in a triple-zeta basis, with MP2's correction to quadruple zeta. A member may never have been made. The check that follows covers only the members that are marked as within it. On 36 measured main-group bond enthalpies (nearly all to H, halogens or alkyls, and none of them to Ga or In), ωB97M-V is off by a mean of 10 kJ/mol (3.1%), and passes the marks that were set beforehand."], "members": [{"member": "GaCl2(NH2)", "ωB97M-V": 361.0, "PBE0-D3(BJ)": 349.3, "r²SCAN-D4": 341.0, "ωB97M(2)": 369.9, "CCSD(T)": 369.1}, {"member": "GaCl(NH2)2", "ωB97M-V": 368.6, "PBE0-D3(BJ)": 356.7, "r²SCAN-D4": 346.4, "ωB97M(2)": 375.1, "CCSD(T)": 374.5}, {"member": "Ga(NH2)3", "ωB97M-V": 374.0, "PBE0-D3(BJ)": 361.3, "r²SCAN-D4": 349.3, "ωB97M(2)": 379.3, "CCSD(T)": 378.9}], "agreement": {"margin": 4.0, "all methods": {"on_each_member's_sign": {"agree": 3, "disagree": 0}, "on_each_pair's_order": {"agree": 2, "disagree": 0, "too_close_to_tell": 1}}, "PBE0-D3(BJ) against ωB97M-V": {"on_each_member's_sign": {"agree": 3, "disagree": 0}, "on_each_pair's_order": {"agree": 3, "disagree": 0}, "mean_difference": -12.1, "mean_absolute_difference_as_percent_of_the_mean_size": 3.3, "mean_absolute_difference_in_changes_between_members_as_percent_of_their_mean_size": 7.7}, "r²SCAN-D4 against ωB97M-V": {"on_each_member's_sign": {"agree": 3, "disagree": 0}, "on_each_pair's_order": {"agree": 2, "disagree": 0, "too_close_to_tell": 1}, "mean_difference": -22.3, "mean_absolute_difference_as_percent_of_the_mean_size": 6.1, "mean_absolute_difference_in_changes_between_members_as_percent_of_their_mean_size": 36.2}, "ωB97M(2) against ωB97M-V": {"on_each_member's_sign": {"agree": 3, "disagree": 0}, "on_each_pair's_order": {"agree": 3, "disagree": 0}, "mean_difference": 6.9, "mean_absolute_difference_as_percent_of_the_mean_size": 1.9, "mean_absolute_difference_in_changes_between_members_as_percent_of_their_mean_size": 27.7}, "CCSD(T) against ωB97M-V": {"on_each_member's_sign": {"agree": 3, "disagree": 0}, "on_each_pair's_order": {"agree": 3, "disagree": 0}, "mean_difference": 6.3, "mean_absolute_difference_as_percent_of_the_mean_size": 1.7, "mean_absolute_difference_in_changes_between_members_as_percent_of_their_mean_size": 24.6}}}, {"quantity": "the length of the bond that breaks, in Å", "methods_and_checks": ["Relaxed in PBE0-D3(BJ), in the DFT code. On 33 measured gas-phase bond lengths, PBE0-D3(BJ) is off by a mean of 0.009 Å (0.5%), and passes the marks that were set beforehand."], "members": [{"member": "GaCl2(NH2)", "PBE0-D3(BJ)": 1.783}, {"member": "GaCl(NH2)2", "PBE0-D3(BJ)": 1.798}, {"member": "Ga(NH2)3", "PBE0-D3(BJ)": 1.816}]}]}